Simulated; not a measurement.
{"formula": "NiPo", "space_group": "P6_3/mmc", "property": "electric field gradients and quadrupole couplings", "method": {"name": "r²SCAN", "program": "our DFT code", "known_error": "In our tests on 74 crystals, 83 quadrupole couplings of various elements lay typically 10% from the measured ones, and within 25% four times in five, though small ones can be far off."}, "notes": ["The gradients are for atoms at rest. Vzz is the tensor's principal value of largest size. A coupling is the size of eQVzz/h, for the isotope's tabulated quadrupole moment Q (Stone, IAEA, INDC(NDS)-0833, 2021).", "Spin–orbit coupling is left out, which can move the gradients at and beside Po. In our tests it moved some heavy elements' by next to nothing, and Bi's in Bi₂Se₃ by over half.", "The gradient at Ni is less sure than the known error says. In our repeats of gradients over 0.3 × 10²¹ V/m² that passed our other checks, our DFT code's and VASP's sizes differed by over a quarter at 17 of 48 sites of Ni and 12 of 44 of Ir, against 4% of all others.", "We haven't compared a gradient at Po with measurement, so the known error doesn't cover it.", "The remaining notes are on the crystal's structure and ground state.", "Nearly all the compounds of Po from which the hull is built are copies of like elements' compounds, so a missing competing phase is likelier than usual."], "caution": "Some of these results are doubtful; see the notes after them.", "values": {"sites": {"Ni": {"Vzz_1e21_V_per_m2": -2.69, "asymmetry": 0.0, "Vzz_axis": "along c (towards a neighbouring Ni)", "isotope": "61Ni", "quadrupole_coupling_size_MHz": 10.5, "highest_NQR_line_MHz": 5.26}, "Po": {"Vzz_1e21_V_per_m2": 4.83, "asymmetry": 0.0}}}, "structure": {"cell": {"a": 4.171, "c": 5.358}, "sites": [["Ni", "2a", 0, 0, 0], ["Po", "2c", "1/3", "2/3", 0.25]], "relaxed_in": "r²SCAN", "starting_structure": "a calculated one from the Materials Cloud three-dimensional crystals database, as copied in the data set Massive Atomic Diversity"}, "ground_state": {"method": "r²SCAN", "program": "our DFT code", "energy_above_hull_meV_per_atom": 102, "magnetic_order": "none"}, "notes_on_the_results": {"notes": ["By Löwdin's projections, Ni's d orbitals hold 8.99 electrons, and dxy + dx²−y² − (dxz + dyz)/2 − dz² is −0.04, with z along the axis of Vzz. These counts move charge from anions to cations, so they compare only between sites with like neighbours, and to about 0.03 electron. A positive imbalance makes Vzz more positive, but uneven p orbitals, which aren't counted, often outweigh it.", "At Po, a coarser mesh of k-points may change the gradient by up to a quarter, or by 0.04 × 10²¹ V/m² where it is small.", "The remaining notes are on the crystal's structure and ground state.", "One compound that might be among its lowest competing phases, Ni₂₃Po₄₂ (structure by analogy, space group P-1, with 65 atoms in its primitive cell), went uncalculated, so the energy above the hull may be too low.", "Another structure of this formula, one built by analogy with a form of NiTe, in space group R-3m, lies 10 meV per atom below the crystal."]}, "run_times": {"this_property": ["Our DFT code, r²SCAN single point with electric field gradients (4 atoms, 15,309 k-points): 20 s on 16 vCPUs (AMD EPYC).", "Our DFT code, r²SCAN single point with electric field gradients (4 atoms, 6,000 k-points): 34 s on 4 vCPUs (AMD EPYC).", "Our DFT code, r²SCAN single point (4 atoms, 3,328 k-points): 30 s on 4 vCPUs (AMD EPYC).", "Together these used 9.6 vCPU-minutes."]}}